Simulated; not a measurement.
{"formula": "Ta2Ga", "space_group": "I4/mcm", "property": "electric field gradients and quadrupole couplings", "method": {"name": "r²SCAN", "program": "dft", "known_error": "In our tests on 74 crystals, 83 quadrupole couplings of various elements lay typically 10% from the measured ones, and within 25% four times in five, though small ones can be far off."}, "notes": ["The gradients are for atoms at rest. Vzz is the tensor's principal value of largest size. A coupling is the size of eQVzz/h, for the isotope's tabulated quadrupole moment Q (Stone, IAEA, INDC(NDS)-0833, 2021).", "Spin–orbit coupling is left out, which can move the gradients at and beside Ta. In our tests it moved some heavy elements' by next to nothing, and Bi's in Bi₂Se₃ by over half."], "caution": "Some of these results are doubtful; see the notes after them.", "structure": {"cell": {"a": 6.277, "c": 5.102}, "sites": [["Ta", "8h", 0.1567, 0.6567, 0], ["Ga", "4a", 0, 0, 0.25]], "relaxed_in": "r²SCAN", "starting_structure": "a calculated one from the Open Quantum Materials Database"}, "values": {"sites": {"Ta": {"Vzz_1e21_V_per_m2": 9.15, "asymmetry": 0.96, "isotope": "181Ta", "quadrupole_coupling_size_MHz": 702, "highest_NQR_line_MHz": 135}, "Ga": {"Vzz_1e21_V_per_m2": 6.94, "asymmetry": 0.0, "Vzz_axis": "along c (towards a neighbouring Ga)", "isotope": "69Ga", "quadrupole_coupling_size_MHz": 28.7, "highest_NQR_line_MHz": 14.3}}}, "ground_state": {"method": "r²SCAN", "program": "dft", "energy_above_hull_meV_per_atom": 0, "magnetic_order": "none"}, "notes_on_the_results": {"notes": ["By Löwdin's projections, Ga's p orbital along the axis of Vzz holds 0.75 electrons, and the two across it 0.97 each on average. These counts move charge from anions to cations, so they compare only between sites with like neighbours, and to about 0.03 electron. In our tests such counts followed large changes of a gradient, but not always those of about 10%.", "At Ta, a coarser mesh of k-points may change the gradient by up to a quarter, or by 0.04 × 10²¹ V/m² where it is small.", "Where the asymmetry is near 1, Vzz's sign and axis say little.", "The remaining notes are on the crystal's structure and ground state.", "Learned potentials relaxed some other structures of this formula and put them higher, and DFT didn't calculate them, so one may still be lower."]}, "run_times": {"this_property": ["r²SCAN single point with electric field gradients (6 atoms, 16×16×16 k-mesh): 9 s on 16 vCPUs (AMD EPYC).", "r²SCAN single point with electric field gradients (6 atoms, 13×13×13 k-mesh): 15 s on 4 vCPUs (AMD EPYC).", "r²SCAN single point (6 atoms, 864 k-points): 15 s on 4 vCPUs (AMD EPYC).", "Together these used 4.4 vCPU-minutes."]}}